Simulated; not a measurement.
{"formula": "ScAlCO", "space_group": "P6_3mc", "property": "surface energy and band edges", "of": {"face": "(1 0 -1 2)", "terminations": ["2 Al, with C at 0.43 Å beneath it as cut", "Sc, with C at 0.96 Å beneath it as cut"]}, "method": {"name": "r²SCAN on a slab", "program": "dft"}, "notes": ["The cut breaks 8.0 Al–C (2.04 Å), 8.0 Sc–C (2.34 Å) and 5.3 Sc–O (2.17 Å) bonds per nm², besides 15.9 Sc–Al (2.89 Å) contacts, for the two new faces together.", "The slab's two sides differ, so its energy and stress are their means, and any pair of numbers is in the order of the terminations.", "The slab is bare and stoichiometric. A learned potential (PET-OMat) chose its cut.", "The remaining notes are on the crystal's structure and ground state.", "The gap in r²SCAN is typically 20 to 30% too narrow, by our tests."], "caution": "Some of these results are doubtful; see the notes after them.", "values": {"mean_surface_energy_J_per_m2": null, "ionisation_energy_eV": null, "electron_affinity_eV": null}, "structure": {"cell": {"a": 3.245, "c": 10.177}, "sites": [["Sc", "2b", "1/3", "2/3", 0], ["Al", "2a", 0, 0, 0.2167], ["C", "2b", "1/3", "2/3", 0.6381], ["O", "2a", 0, 0, 0.3932]], "relaxed_in": "r²SCAN", "starting_structure": "a calculated one from the Materials Project", "slab": {"atoms": 64, "thickness_A": 19.7, "surface_cell": {"a": 3.24, "b": 11.63, "gamma": 90.0}}}, "ground_state": {"method": "r²SCAN", "program": "dft", "energy_above_hull_meV_per_atom": 0, "magnetic_order": "none"}, "notes_on_the_results": {"notes": ["As cut, the slab has an electric field inside, from a polar cut or from charge that passes between its sides, and it wasn't relaxed. Another termination of this face needn't have one. Such a field tilts a slab's levels, and makes its energy depend on its thickness. So its figures are unreliable, and none is given as a value."], "on_the_method": {"known_error": "None applies, since it gives no value."}}, "run_times": {"this_property": ["The learned potential PET-OMat, first guess at the structure, which DFT may not use (8 atoms): 11 s on 4 vCPUs (Intel Xeon).", "The learned potential PET-OMat, screening and relaxations of candidate slabs, 5 runs (at most 128 atoms): from 39 s (1 face) to 6.1 min (12 faces) on 16 vCPUs, summing to 10 min.", "r²SCAN relaxation in a fixed cell, 4 runs (cell with vacuum): from 20 s (56 atoms, 6 k-points, 5 steps) to 42 s (88 atoms, 6 k-points, 5 steps) on 16 vCPUs, summing to 2.1 min.", "r²SCAN single point, 14 runs: from 6 s (8 atoms, 126 k-points) to 1.7 min (8 atoms, 2,295 k-points) on 4 vCPUs, summing to 8.1 min.", "r²SCAN single point, 10 runs (cell with vacuum): from 21 s (24 atoms, 289 k-points) to 2.1 min (64 atoms, 85 k-points) on 16 vCPUs (AMD EPYC), summing to 11 min.", "r²SCAN single point with band energies, 2 runs (cell with vacuum): 39 s (48 atoms, 14 k-points, bands at 23 k-points) and 88 s (88 atoms, 8 k-points, bands at 18 k-points) on 16 vCPUs (AMD EPYC).", "r²SCAN single point with band energies, 2 runs (8 atoms, bands at 1 k-point): 6 s (147 k-points) and 6 s (98 k-points) on 4 vCPUs (AMD EPYC).", "HSE06 single point with band energies (8 atoms, 147 k-points, bands at 2 k-points): 14 s on 16 vCPUs (AMD EPYC).", "HSE06 single point, 2 runs (cell with vacuum): 3.9 min (32 atoms, 8 k-points) and 8.8 min (56 atoms, 6 k-points) on 16 vCPUs (AMD EPYC).", "Together these used 11 vCPU-hours.", "These runs were for 7 cuts of its faces together."]}}